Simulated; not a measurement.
{"material": "amorphous Ga₂₉Ge₂₉In₂₉Zn₁₃ oxide", "nominal_atomic_percent": {"Ga": 11.24, "Ge": 11.24, "In": 11.24, "O": 61.24, "Zn": 5.04}, "how_its_cells_were_made": "The learned potential PET-MAD-S 1.6 cooled 6 melts of about 98 atoms (starting temperature 3300 to 3700 K) at 73 to 81 K/ps, with its pressure corrected to DFT's, to 45% of their starting temperature, and then to 300 K in a few ps. VASP, in r²SCAN+rVV10 without spin, then relaxed each glass's atoms and volume at 0 K. Springs kept the hot anions from pairing. So fast a quench leaves more disorder than a real glass has, and the composition may really crystallise or unmix.", "cells": 6, "density": {"method": "The volume that VASP's r²SCAN+rVV10 gave after the learned potential's quench.", "known_error": "It was 4% from the measured density (root mean square) in 45 oxide glasses and dense films.", "g_per_cm3": 5.46}, "thermal_conductivity": {"method": "Calculated by the harmonic theory of Allen and Feldman, in r²SCAN+rVV10 without spin, by our plane-wave PAW DFT code. That relaxed each cell's atoms again at its volume, to 0.003 eV/Å, and found its force constants by perturbation theory, at 500 eV and Γ. They were interpolated to 4×4×4 wavevectors, with the long-ranged forces of the Born charges. A mode's diffusivity sums its couplings to the others by the heat flux, and we gave that sum's delta function a Gaussian's standard deviation of 1 to 1.1 meV, which is four spacings of the lower half of the modes. The modes have Bose–Einstein statistics, and the structure is frozen at every temperature. Anharmonicity, the long free paths of sound waves, any electrons' heat and a film's interfaces are left out.", "known_error": "It usually reads low, and it failed its check on films. For about 55 bulk oxide glasses at room temperature, it gave a median 0.8 of the measured value, and 0.65 to 1.1 for eight in ten. About a quarter of those were measured as diffusivities, which we multiplied by our own heat capacities. For 19 oxide and nitride films the median was 0.8 too, but that range was 0.5 to 1.6, and it predicted the changes between one laboratory's films no better than assuming none. In–Zn and In–Ga–Zn oxides read 0.45 to 0.75, and no oxide of Hf or Zr could be checked. Other temperatures are nearly unchecked, and the cold values can be much lower still, as Si₃N₄'s was at 100 K.", "numerical_tests": "In tests on three to fourteen oxide cells each, other k-points, a higher cutoff or HSE06 moved the value at 300 K by under 2%. Twice the atoms moved Al₂O₃'s by 2%, and SiO₂'s by −1 ± 8%. VASP's force constants, with our own sum, agreed within 3% in two cells.", "cautions": ["Some of these results are doubtful; see the notes after them."], "at_300_k_w_per_m_k": 0.706, "its_standard_error_over_the_cells": 0.01, "by_cell_at_300_k_w_per_m_k": {"1": 0.681, "2": 0.685, "3": 0.726, "4": 0.684, "5": 0.744, "6": 0.714}, "thermal_diffusivity_at_300_k_mm2_per_s": 0.291, "by_temperature_w_per_m_k": {"100 K": 0.411, "150 K": 0.533, "200 K": 0.612, "250 K": 0.667, "300 K": 0.706, "400 K": 0.753, "500 K": 0.78, "600 K": 0.796}, "notes_on_the_results": {"cautions": ["In cell 6, some interpolated modes away from Γ are imaginary, and are left out."]}}, "minimum_thermal_conductivity": {"method": "Cahill and Pohl's formula, for comparison, with the speeds of sound from Voigt's averages of VASP's r²SCAN+rVV10 elastic constants. For those a learned potential proposed how the ions follow a strain.", "known_error": "For about 75 oxides and nitrides, the value at 300 K was a median 1.0 times the measured one, and 0.7 to 1.6 for eight in ten. Such cells' Young's moduli average about a fifth under the measured ones, so the speeds are probably a tenth low.", "longitudinal_and_transverse_speeds_km_per_s": [4.87, 2.58], "at_300_k_w_per_m_k": 0.92, "at_high_temperature_w_per_m_k": 1.0}, "thermodynamics": {"method": "Our harmonic sums over the same r²SCAN+rVV10 modes of our DFT code, at constant volume.", "known_error": "They weren't checked against measurements. They leave out anharmonicity, expansion, the glass transition and the configurational entropy.", "heat_capacity_j_per_g_k": {"100 K": 0.195, "150 K": 0.284, "200 K": 0.352, "250 K": 0.405, "300 K": 0.444, "400 K": 0.496, "500 K": 0.526, "600 K": 0.544}, "vibrational_entropy_at_300_k_j_per_k_and_mole_of_atoms": 20.3, "zero_point_energy_mev_per_atom": 69.4}, "vibrations": {"method": "Our sums over the same harmonic r²SCAN+rVV10 modes and Allen–Feldman diffusivities of our DFT code, with the cells pooled. A participation ratio is 1 where all atoms share a mode's energy equally.", "known_error": "They weren't checked against measurements. In four cells of various glasses, VASP's wavenumbers agreed within about 5 cm⁻¹ (root mean square). So small a cell describes the lowest band poorly, and overstates a localised mode's participation ratio.", "columns": ["per cent of the modes", "their mean diffusivity in mm²/s", "per cent of the conductivity at 300 K", "their mean participation ratio at Γ", "per cent of the infrared intensity at Γ, by the Born charges of every cell"], "by_wavenumber_per_cm": {"0 to 50": [1.7, 0.864, 6.6, 0.22, 0.1], "50 to 100": [8.3, 0.475, 17.8, 0.28, 1.0], "100 to 150": [10.7, 0.403, 19.3, 0.35, 1.9], "150 to 200": [9.7, 0.349, 14.7, 0.4, 3.3], "200 to 250": [8.9, 0.292, 10.9, 0.41, 4.9], "250 to 300": [7.8, 0.238, 7.4, 0.41, 5.5], "300 to 350": [7.0, 0.197, 5.2, 0.35, 6.0], "350 to 400": [5.7, 0.17, 3.4, 0.27, 6.9], "400 to 450": [4.3, 0.167, 2.4, 0.2, 8.1], "450 to 500": [5.2, 0.191, 3.0, 0.22, 11.2], "500 to 550": [5.6, 0.188, 2.9, 0.21, 10.6], "550 to 600": [4.9, 0.176, 2.2, 0.19, 7.5], "600 to 650": [3.4, 0.135, 1.1, 0.15, 6.4], "650 to 700": [3.9, 0.144, 1.1, 0.13, 7.0], "700 to 750": [3.9, 0.126, 0.9, 0.12, 8.0], "750 to 800": [3.8, 0.121, 0.7, 0.11, 4.7], "800 to 850": [3.1, 0.092, 0.4, 0.07, 3.7], "850 to 900": [1.6, 0.047, 0.1, 0.05, 2.0], "900 to 950": [0.5, 0.03, 0.0, 0.03, 0.7], "950 to 1000": [0.2, 0.037, 0.0, 0.01, 0.5]}}, "dielectric_response": {"method": "Perturbation theory in r²SCAN+rVV10 by our DFT code, on a shifted 2×2×2 mesh, with the ions' part from the harmonic modes at Γ. One soft mode can dominate that part in a cell, so these are medians over every cell.", "known_error": "These weren't themselves checked against measurements. In 356 oxide cells both constants were a median 2% above those of a method in VASP, whose static constant erred by about 25% against measured oxides. That one was 1.6 to 1.8 times too high for five of nine films with much La or Zr, and only 0.4 to 0.6 of the four highest measured constants, those of Nb₂O₅, SrTa₂O₆, LaLuO₃ and a bismuth borate.", "electronic_dielectric_constant": 3.64, "static_dielectric_constant": 11.1, "mean_born_charges_e": {"Ga": 2.95, "Ge": 3.42, "In": 3.24, "O": -1.94, "Zn": 2.15}}, "run_times": ["r²SCAN+rVV10 relaxation, perturbation theory with a field and Allen–Feldman sums in our DFT code, 6 runs (98 atoms): 531 to 733 s each on 16 vCPUs (AMD EPYC)."]}